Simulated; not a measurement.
{"formula": "BiZrTaO6", "space_group": "P-31c", "property": "infrared spectrum", "method": {"name": "r²SCAN, from the harmonic vibrations at Γ and the Born charges", "program": "dft", "known_error": "In our tests of r²SCAN on 200 measured infrared and Raman lines of 41 crystals, half of the frequencies were within 1.6% and nine in ten within 7%, soft ones worst, but no intensity was compared with a measurement."}, "notes": ["By symmetry, the optical modes are 3A1g + 8Eg, seen in Raman spectra alone; 5A2u + 9Eu, seen in infrared spectra alone; and 4A1u + 5A2g, seen in neither.", "Only a few kinds of bond are examined in naming a mode's motion, so it may also stretch others.", "The lines are at their harmonic, transverse frequencies. Stability away from Γ wasn't calculated. Intensities are areas, averaged over directions and for a mole of the formula as it's written. A relative one has the largest as 100, and is null where symmetry forbids the line. Brackets give the direction of the field that is absorbed. Only the main shares of the kinetic energy are given.", "The values leave out spin–orbit coupling.", "The remaining notes are on the crystal's structure and ground state.", "With spin–orbit coupling a gap in r²SCAN is usually too narrow, so it needn't be nearer the real one than the gap without."], "structure": {"cell": {"a": 5.421, "c": 9.769}, "sites": [["Bi", "2b", 0, 0, 0], ["Zr", "2c", "1/3", "2/3", 0.25], ["Ta", "2d", "2/3", "1/3", 0.25], ["O", "12i", 0.0146, 0.3706, 0.639]], "relaxed_in": "r²SCAN", "starting_structure": "a calculated one from the Alexandria database"}, "values": {"infrared_active_lines": 14, "strongest_line_cm-1": 242, "its_intensity_km_per_mol": 4857, "total_intensity_km_per_mol": 14088, "highest_polar_longitudinal_frequency_cm-1": 685, "lines": [{"frequency_cm-1": 57, "symmetry": "Eu (⊥ c)", "relative_intensity": 11, "raman_active": false, "kinetic_energy": "Bi 89%"}, {"frequency_cm-1": 58, "symmetry": "A2u (∥ c)", "relative_intensity": 13, "raman_active": false, "kinetic_energy": "Zr 53%, O 21%, Bi 16%"}, {"frequency_cm-1": 64, "symmetry": "A2g", "relative_intensity": null, "raman_active": false, "kinetic_energy": "Ta 64%, Zr 34%"}, {"frequency_cm-1": 73, "symmetry": "Eu (⊥ c)", "relative_intensity": 25, "raman_active": false, "kinetic_energy": "Bi 66%, O 19%"}, {"frequency_cm-1": 88, "symmetry": "A2u (∥ c)", "relative_intensity": 9, "raman_active": false, "kinetic_energy": "Bi 43%, Ta 40%"}, {"frequency_cm-1": 91, "symmetry": "Eg", "relative_intensity": null, "raman_active": true, "kinetic_energy": "Ta 54%, Zr 25%, O 21%"}, {"frequency_cm-1": 118, "symmetry": "A2g", "relative_intensity": null, "raman_active": false, "kinetic_energy": "Zr 51%, O 26%, Ta 23%"}, {"frequency_cm-1": 139, "symmetry": "A1u", "relative_intensity": null, "raman_active": false, "kinetic_energy": "Bi 99%"}, {"frequency_cm-1": 160, "symmetry": "A2u (∥ c)", "relative_intensity": 5, "raman_active": false, "kinetic_energy": "O 93%"}, {"frequency_cm-1": 171, "symmetry": "Eu (⊥ c)", "relative_intensity": 0, "raman_active": false, "kinetic_energy": "O 93%"}, {"frequency_cm-1": 217, "symmetry": "Eg", "relative_intensity": null, "raman_active": true, "kinetic_energy": "O 80%"}, {"frequency_cm-1": 242, "symmetry": "Eu (⊥ c)", "relative_intensity": 100, "raman_active": false, "kinetic_energy": "O 61%, Ta 31%"}, {"frequency_cm-1": 273, "symmetry": "A1u", "relative_intensity": null, "raman_active": false, "kinetic_energy": "O 100%"}, {"frequency_cm-1": 274, "symmetry": "Eg", "relative_intensity": null, "raman_active": true, "kinetic_energy": "O 81%, Ta 18%"}, {"frequency_cm-1": 284, "symmetry": "Eu (⊥ c)", "relative_intensity": 7, "raman_active": false, "kinetic_energy": "Zr 66%, Ta 21%"}, {"frequency_cm-1": 293, "symmetry": "Eg", "relative_intensity": null, "raman_active": true, "kinetic_energy": "Zr 59%, O 24%, Ta 17%"}, {"frequency_cm-1": 295, "symmetry": "A2g", "relative_intensity": null, "raman_active": false, "kinetic_energy": "O 89%"}, {"frequency_cm-1": 346, "symmetry": "A1g", "relative_intensity": null, "raman_active": true, "kinetic_energy": "O 100%"}, {"frequency_cm-1": 350, "symmetry": "Eu (⊥ c)", "relative_intensity": 41, "raman_active": false, "kinetic_energy": "O 96%"}, {"frequency_cm-1": 381, "symmetry": "A2u (∥ c)", "relative_intensity": 53, "raman_active": false, "kinetic_energy": "O 59%, Zr 23%, Ta 16%"}, {"frequency_cm-1": 423, "symmetry": "Eg", "relative_intensity": null, "raman_active": true, "kinetic_energy": "O 96%", "motion": "stretches Zr–O"}, {"frequency_cm-1": 433, "symmetry": "A2g", "relative_intensity": null, "raman_active": false, "kinetic_energy": "O 97%", "motion": "stretches Zr–O and Ta–O"}, {"frequency_cm-1": 433, "symmetry": "Eu (⊥ c)", "relative_intensity": 23, "raman_active": false, "kinetic_energy": "O 99%", "motion": "stretches Zr–O and Ta–O"}, {"frequency_cm-1": 446, "symmetry": "A2u (∥ c)", "relative_intensity": 0, "raman_active": false, "kinetic_energy": "O 99%", "motion": "stretches Ta–O and Zr–O"}, {"frequency_cm-1": 466, "symmetry": "Eg", "relative_intensity": null, "raman_active": true, "kinetic_energy": "O 100%", "motion": "stretches Zr–O"}, {"frequency_cm-1": 484, "symmetry": "Eu (⊥ c)", "relative_intensity": 2, "raman_active": false, "kinetic_energy": "O 99%", "motion": "stretches Ta–O and Zr–O"}, {"frequency_cm-1": 517, "symmetry": "Eu (⊥ c)", "relative_intensity": 0, "raman_active": false, "kinetic_energy": "O 99%", "motion": "stretches Ta–O"}, {"frequency_cm-1": 524, "symmetry": "Eg", "relative_intensity": null, "raman_active": true, "kinetic_energy": "O 100%", "motion": "stretches Ta–O"}, {"frequency_cm-1": 584, "symmetry": "Eg", "relative_intensity": null, "raman_active": true, "kinetic_energy": "O 98%", "motion": "stretches Ta–O"}, {"frequency_cm-1": 637, "symmetry": "A1u", "relative_intensity": null, "raman_active": false, "kinetic_energy": "O 99%", "motion": "stretches Zr–O"}, {"frequency_cm-1": 640, "symmetry": "A1g", "relative_intensity": null, "raman_active": true, "kinetic_energy": "O 100%", "motion": "stretches Zr–O"}, {"frequency_cm-1": 664, "symmetry": "A2g", "relative_intensity": null, "raman_active": false, "kinetic_energy": "O 86%", "motion": "stretches Ta–O"}, {"frequency_cm-1": 726, "symmetry": "A1u", "relative_intensity": null, "raman_active": false, "kinetic_energy": "O 100%", "motion": "stretches Ta–O"}, {"frequency_cm-1": 729, "symmetry": "A1g", "relative_intensity": null, "raman_active": true, "kinetic_energy": "O 100%", "motion": "stretches Ta–O"}]}, "ground_state": {"method": "r²SCAN", "program": "dft", "energy_above_hull_meV_per_atom": 77, "magnetic_order": "none"}, "notes_on_the_results": {"notes": ["The Born charges, as means over directions and each element's atoms, are 5.37 for Bi, 5.39 for Zr, 7.03 for Ta and −2.96 for O. A line's dipole needn't follow from the mean Born charges, since their principal values run from 3.88 to 6.14 for Zr and from −4.53 to −1.06 for O.", "The remaining notes are on the crystal's structure and ground state.", "Without spin–orbit coupling, a wide gap in r²SCAN of an oxide of Bi is typically within about 10% of the measured edge of absorption."]}, "run_times": {"this_property": ["r²SCAN DFPT Γ-point phonons, permittivity and Born charges with their ground state (18 atoms, 48 k-points, further k-points of its own for the field's response): 34 s on 16 vCPUs (Intel Xeon).", "r²SCAN DFPT Γ-point phonons with their ground state (18 atoms, 196 k-points): 2.3 min on 16 vCPUs (Intel Xeon).", "Together these used 46 vCPU-minutes."]}}